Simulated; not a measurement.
{"formula": "Rh3Bi12Cl2", "space_group": "Fddd", "property": "electric field gradients and quadrupole couplings", "method": {"name": "r²SCAN+rVV10", "program": "dft", "known_error": "In our tests on 74 crystals, 83 quadrupole couplings of various elements lay typically 10% from the measured ones, and within 25% four times in five, though small ones can be far off."}, "notes": ["The gradients are for atoms at rest. Vzz is the tensor's principal value of largest size. A coupling is the size of eQVzz/h, for the isotope's tabulated quadrupole moment Q (Stone, IAEA, INDC(NDS)-0833, 2021, and for Bi arXiv:2503.19488). A site's number counts its element's sites in the structure's order. The gradients are calculated with harder PAW data than usual, which can change the gradients at elements other than Bi by about a tenth.", "Spin–orbit coupling is left out, which can move the gradients at and beside Bi. In our tests it moved some heavy elements' by next to nothing, and Bi's in Bi₂Se₃ by over half."], "caution": "Some of these results are doubtful; see the notes after them.", "values": {"sites": {"Rh1": {"Vzz_1e21_V_per_m2": -1.27, "asymmetry": 0.36}, "Rh2": {"Vzz_1e21_V_per_m2": -1.63, "asymmetry": 0.92}, "Bi1": {"Vzz_1e21_V_per_m2": 30.3, "asymmetry": 0.53, "Vzz_axis": "at 86° to its shortest bond (to Rh)", "isotope": "209Bi", "quadrupole_coupling_size_MHz": 309, "highest_NQR_line_MHz": 50.3}, "Bi2": {"Vzz_1e21_V_per_m2": 35.6, "asymmetry": 0.17, "Vzz_axis": "at 89° to its shortest bond (to Rh)", "isotope": "209Bi", "quadrupole_coupling_size_MHz": 363, "highest_NQR_line_MHz": 60.3}, "Bi3": {"Vzz_1e21_V_per_m2": 37.1, "asymmetry": 0.11, "Vzz_axis": "at 87° to its shortest bond (to Rh)", "isotope": "209Bi", "quadrupole_coupling_size_MHz": 378, "highest_NQR_line_MHz": 63.0}, "Cl": {"Vzz_1e21_V_per_m2": -3.23, "asymmetry": 0.57, "isotope": "35Cl", "quadrupole_coupling_size_MHz": 6.37, "highest_NQR_line_MHz": 3.36}}}, "structure": {"origin_choice": 2, "cell": {"a": 7.197, "b": 16.649, "c": 31.804}, "sites": [["Rh", "8a", 0.125, 0.125, 0.125], ["Rh", "16c", 0, 0, 0], ["Bi", "32h", 0.003, 0.253, 0.0726], ["Bi", "32h", 0.0839, 0.3364, 0.5131], ["Bi", "32h", 0.0868, 0.322, 0.9278], ["Cl", "16f", 0.125, 0.4161, 0.125]], "relaxed_in": "r²SCAN+rVV10", "starting_structure": "a calculated one from the Materials Project"}, "ground_state": {"method": "r²SCAN+rVV10", "program": "dft", "energy_above_hull_meV_per_atom": 0, "magnetic_order": "none"}, "notes_on_the_results": {"notes": ["By Löwdin's projections, Bi1's p orbital along the axis of Vzz holds 0.87 electrons, and the two across it 1.00 each on average; Bi2's p orbital along the axis of Vzz holds 0.91 electrons, and the two across it 1.07 each on average; Bi3's p orbital along the axis of Vzz holds 0.90 electrons, and the two across it 1.05 each on average. These counts move charge from anions to cations, so they compare only between sites with like neighbours, and to about 0.03 electron. In our tests an imbalance of under 0.2 electron followed the gradient poorly.", "At Rh1, Rh2 and Cl, a coarser mesh of k-points may change the gradient by up to a quarter, or by 0.04 × 10²¹ V/m² where it is small.", "Where the asymmetry is near 1, Vzz's sign and axis say little.", "The remaining notes are on the crystal's structure and ground state.", "Spin–orbit coupling takes the ground state's density of states at the Fermi level from 0.08 to 0.14 per eV per atom."]}, "run_times": {"this_property": ["r²SCAN+rVV10 single point with electric field gradients, 2 runs (34 atoms, 800 eV cutoff): 1.8 min (81 k-points) and 4.3 min (160 k-points) on 16 vCPUs (AMD EPYC).", "r²SCAN+rVV10 single point (34 atoms, 120 k-points): 92 s on 16 vCPUs (AMD EPYC).", "Together these used 2.1 vCPU-hours."]}}